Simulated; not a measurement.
{"formula": "V3W2Ru", "space_group": "P4/mmm", "property": "optical response and colour of a metal", "method": {"name": "r²SCAN", "program": "dft", "known_error": "In our tests on 21 metals, its reflectance near 633 nm missed the measured one by 4 percentage points in the median, but by 19 to 28 in copper, TiN and AuAl₂, and in an earlier test by 38 in VN."}, "notes": ["The spectrum is that of independent particles, without local fields or spin–orbit coupling. The free electrons' damping isn't calculated, but taken as 0.1 eV. The transitions between bands are smeared by 0.1 eV, and their lifetimes, which would smooth peaks and dips, are left out.", "A reflectance is a flat surface's at normal incidence, and the colour is that of its mirror reflection in daylight. They and ε are means over polarisations. The film is free-standing and has that mean ε, and the sunlight is AM1.5G. The sphere is far smaller than the wavelength, and a value for a range is a mean over photon energy.", "The lowest plasmon is taken as the first energy at which ε₁ rises through zero with an ε₂ under 2, or under 5 if that zero is sharp. The strongest peak of energy loss can lie far higher. Over 8 eV ε₁ often grazes zero, so the plasmon can be many eV wide, and another zero could have counted. Its energy hasn't been tested against measurement."], "values": {"unscreened_plasma_energy_of_free_electrons_eV": 6.02, "least_unscreened_plasma_energy_over_polarisations_eV": 5.73, "polarisation_of_plasmon_and_onset": "none, as they are those of the mean ε", "lowest_plasmon_eV": 12.08, "interband_onset_eV": null, "reflectance_percent": {"450 nm": 58, "550 nm": 61, "633 nm": 61, "650 nm": 60}, "permittivity_at_633_nm": {"ε1": 2.6, "ε2": 34}, "interband_ε2": {"0.5 eV": 50, "0.75 eV": 46, "1 eV": 46, "1.25 eV": 38, "1.5 eV": 33, "2 eV": 33, "3 eV": 23, "5 eV": 16}, "colour_CIELAB": {"L*": 82, "a*": -1, "b*": 2, "C*": 2}, "sunlight_absorbed_by_an_opaque_piece_percent": 36, "daylight_through_a_10_nm_film_percent": 13, "width_of_hyperbolic_range_eV": 0.0, "absorption_of_a_small_sphere_in_water_um2_per_um3": {"400 to 700 nm": 9.4, "700 to 1350 nm": 3.8}, "mean_interband_ε2_from_800_to_2500_nm": 42}, "structure": {"cell": {"a": 3.038, "c": 9.159}, "sites": [["V", "1a", 0, 0, 0], ["V", "2g", 0, 0, 0.336], ["W", "2h", 0.5, 0.5, 0.1687], ["Ru", "1d", 0.5, 0.5, 0.5]], "relaxed_in": "r²SCAN", "starting_structure": "a calculated one from the Alexandria database"}, "ground_state": {"method": "r²SCAN", "program": "dft", "energy_above_hull_meV_per_atom": 36, "magnetic_order": "none"}, "notes_on_the_results": {"notes": ["The free electrons' plasma energy is 6.02 eV (6.2 across c and 5.7 along c). The mean ε₁ first rises through zero at 1.50 eV, but with an ε₂ of 34 that is too damped to count as a plasmon. The lowest zero that is sharp, or has little loss, is the plasmon at 12.08 eV.", "The mean ε₂ of the transitions between bands is already over 1 at 0.3 eV, the lowest energy that is looked at, so no onset is given. A clear window, in which it stays under 1 just above the plasmon, is looked for only where the plasmon lies under 5 eV.", "At 633 nm, by axis, ε is 4.5 + 33i across c and −1.2 + 35i along c. Depending on the polarisation, it reflects 60% across c and 63% along c, a contrast of 3 points.", "The absorption of a small sphere of it in water has no strong, clear peak between 0.5 and 5 eV, but rises to 32 μm² per μm³ by 5 eV. The sphere's plasmon needs ε₁ near −3.5 and a small ε₂.", "From 2.61 eV to 3.62 eV, ε₁ is negative for one polarisation and positive for another, and that is the widest of several such stretches. But to count as hyperbolic it has to be larger in size than ε₂ in both, and no such range is 0.05 eV wide. Within that stretch it comes nearest at 3.48 eV, where ε is −4.1 + 23i across c and 3.0 + 23i along c."]}, "run_times": {"this_property": ["r²SCAN single point with independent-particle optics (6 atoms, 726 k-points, 363-point k-mesh for the optics, 100 bands, k·p interpolation between the k-points): 51 s on 4 vCPUs (AMD EPYC)."]}}